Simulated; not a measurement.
{"material": "amorphous In₇₈Ga₁₆Zn₆ oxide", "family": "amorphous oxide semiconductors", "design": {"base": "In", "second": "Zn", "second_percent": 6, "third": "Ga", "third_percent": 16, "fourth": null, "fourth_percent": 0}, "nominal_atomic_percent": {"Ga": 6.48, "In": 31.58, "O": 59.51, "Zn": 2.43}, "method": "One cell of this glass, which learned potentials quenched from the melt and DFT then relaxed. One cell's values scatter about the glass's. Springs kept the hot anions from pairing. So fast a quench leaves more disorder than a real glass has, and the composition may really crystallise or unmix. VASP then calculated the cells in r²SCAN+rVV10 at one k-point, without spin. A cell counts as relaxed if no force is over 0.15 eV/Å. A learned potential proposes how the ions follow a strain or a field, and directions in which it slides are pinned. That can leave one cell's modulus a fifth too high. The moduli are Voigt's averages, an upper bound. Neighbours are counted within 1.32 times the cation's usual distance to its three nearest anions, and their means are over the cations. The mean bond length averages each kind of bond's median. The formation energy is from the elements' crystals and molecules, whose runs had their own cutoff and k-meshes, with no correction. The electrons' responses are plain r²SCAN's. The spectrum is of independent electrons on a finer mesh, with the empty bands raised by HSE06's shift. Tauc's line is fitted where α is 30,000 to 200,000 per cm, and no gap is given where it ends well below the cells' lowest transitions. The index is at 633 nm, from ε∞ in a finite field, with that spectrum's dispersion.", "check_against_measurements": {"summary": "Against measurements on dense films and bulk glasses of oxides and oxynitrides, this method's mean error, and its root-mean-square error in a change, were: density 1% low and 5% (45 cases); Young's modulus 18% low and 21% (29 cases); index 1% high and 3% (34 cases); dielectric constant κ 3% low and 37% (76 cases); Tauc gap 13% low and 23% (31 cases, and 1 with no value). Over amorphous materials of all sorts, they were 1% high and 2% for 50 bond lengths, and 1% high and 13% for 53 coordination numbers. No formation energy or thermal conductivity was compared.", "properties": {"density": {"bar": "met", "least_change_taken_as_resolved": "12%"}, "Young's modulus": {"bar": "missed, with an error in a change of 21% (23% among films), against a bar of 11% and 64% for predicting no change", "least_change_taken_as_resolved": "26%"}, "refractive index": {"bar": "missed, with an error in a change of 4.1% among films, against a bar of 3.5% and 19% for predicting no change", "least_change_taken_as_resolved": "7%"}, "dielectric constant κ": {"bar": "missed, with an error in a change of 37% (45% among films), against a bar of 15% and 90% for predicting no change", "least_change_taken_as_resolved": "57%"}, "mean bond length": {"bar": "missed, with an error in a change of 2.7% among films, against a bar of 2% and 22% for predicting no change", "least_change_taken_as_resolved": "4%"}, "mean coordination number": {"bar": "missed, with an error in a change of 13% (15% among films), against a bar of 10% and 69% for predicting no change", "least_change_taken_as_resolved": "17%"}}}, "atoms_in_the_cell": {"Ga": 6, "In": 32, "O": 59, "Zn": 2}, "density_g_per_cm3": 6.524, "youngs_modulus_gpa": 100.602, "mean_coordination": 5.275, "mean_bond_length_angstrom": 2.112, "formation_energy_ev_per_atom": -1.804, "bulk_modulus_gpa": 93.562, "shear_modulus_gpa": 38.084, "failures": [], "structure_from_the_learned_potential": {"cubic_cell_side_angstrom": 10.995, "positions_angstrom": {"Ga": [[3.819, 8.559, 0.432], [0.675, 4.339, 1.409], [7.736, 7.027, 3.918], [7.161, 4.959, 1.77], [8.87, 0.064, 1.258], [6.301, 1.84, 2.69]], "In": [[8.443, 3.192, 7.936], [1.434, 4.994, 4.704], [4.927, 7.94, 8.227], [2.228, 5.977, 10.337], [8.2, 0.669, 4.791], [3.992, 4.726, 2.237], [7.98, 6.253, 7.137], [10.265, 8.634, 5.203], [9.881, 7.794, 1.514], [5.23, 10.632, 10.06], [2.311, 10.479, 8.389], [10.557, 8.292, 8.557], [7.421, 7.983, 10.486], [0.367, 1.613, 3.155], [4.957, 6.919, 4.547], [6.386, 9.675, 2.264], [0.338, 4.615, 7.751], [5.147, 3.342, 5.082], [8.871, 3.862, 4.639], [4.865, 2.049, 7.997], [6.826, 2.179, 10.738], [10.543, 0.695, 7.06], [2.16, 8.06, 2.842], [2.836, 2.615, 10.391], [7.649, 10.593, 7.736], [3.429, 4.958, 7.356], [3.52, 0.807, 2.352], [5.722, 5.018, 9.824], [10.594, 1.609, 10.322], [4.829, 10.359, 5.372], [2.444, 7.967, 6.163], [9.739, 5.513, 10.406]], "O": [[8.49, 1.409, 6.824], [0.032, 6.035, 1.113], [9.529, 7.617, 6.849], [6.271, 7.764, 3.044], [6.922, 7.075, 5.551], [7.696, 0.372, 2.676], [10.44, 2.509, 8.366], [9.498, 7.768, 10.238], [0.554, 6.32, 9.247], [5.653, 8.843, 0.454], [9.374, 5.135, 8.383], [1.185, 8.952, 7.488], [0.83, 3.694, 3.07], [5.535, 5.32, 0.929], [9.212, 7.995, 3.529], [3.088, 9.807, 1.59], [7.215, 3.099, 1.609], [3.628, 0.893, 9.245], [3.686, 8.641, 4.429], [6.442, 0.998, 8.852], [2.471, 4.354, 0.725], [1.571, 0.902, 7.001], [10.694, 4.343, 5.702], [2.976, 3.685, 5.506], [4.0, 6.157, 9.196], [0.839, 10.937, 9.908], [2.11, 1.478, 0.957], [5.219, 3.916, 7.211], [8.598, 0.999, 10.695], [9.598, 2.073, 4.037], [6.505, 9.273, 8.939], [6.9, 2.394, 4.393], [6.897, 10.287, 5.787], [9.602, 10.203, 8.236], [4.248, 6.807, 6.551], [7.775, 4.333, 6.32], [3.922, 9.519, 7.078], [2.97, 7.087, 0.963], [2.838, 6.039, 3.492], [4.48, 1.38, 6.023], [3.661, 9.12, 9.673], [10.661, 3.587, 0.061], [10.06, 10.654, 5.221], [8.111, 6.189, 0.671], [6.687, 6.659, 8.838], [1.705, 5.922, 6.664], [0.57, 8.924, 1.773], [4.845, 3.112, 10.0], [2.099, 0.871, 3.917], [2.158, 3.968, 8.843], [4.537, 2.654, 2.803], [5.652, 0.727, 0.832], [10.602, 0.633, 1.464], [8.281, 9.288, 1.108], [7.483, 3.816, 9.667], [5.396, 5.024, 3.836], [5.213, 0.035, 3.402], [8.188, 5.319, 3.292], [1.02, 7.746, 4.619]], "Zn": [[2.521, 1.762, 5.602], [1.231, 10.457, 0.76]]}}, "structure_relaxed_by_dft": {"cubic_cell_side_angstrom": 10.957, "positions_angstrom": {"Ga": [[3.793, 8.522, 0.423], [0.675, 4.322, 1.413], [7.707, 7.006, 3.914], [7.111, 4.953, 1.809], [8.838, 0.053, 1.249], [6.284, 1.821, 2.7]], "In": [[8.393, 3.179, 7.91], [1.422, 5.018, 4.697], [4.911, 7.909, 8.18], [2.208, 5.959, 10.304], [8.194, 0.646, 4.766], [3.981, 4.68, 2.23], [7.936, 6.233, 7.104], [10.247, 8.606, 5.185], [9.829, 7.763, 1.51], [5.202, 10.592, 10.024], [2.304, 10.439, 8.346], [10.52, 8.253, 8.521], [7.386, 7.95, 10.444], [0.391, 1.6, 3.137], [4.912, 6.879, 4.501], [6.358, 9.629, 2.259], [0.327, 4.591, 7.734], [5.185, 3.362, 5.093], [8.848, 3.829, 4.628], [4.834, 2.048, 7.977], [6.792, 2.178, 10.716], [10.525, 0.701, 7.034], [2.15, 8.027, 2.825], [2.812, 2.599, 10.357], [7.621, 10.568, 7.715], [3.416, 4.945, 7.332], [3.523, 0.802, 2.334], [5.693, 4.998, 9.784], [10.539, 1.59, 10.28], [4.812, 10.33, 5.351], [2.426, 7.94, 6.121], [9.667, 5.47, 10.377]], "O": [[8.467, 1.406, 6.788], [0.033, 6.02, 1.109], [9.502, 7.57, 6.809], [6.233, 7.716, 3.015], [6.867, 7.071, 5.54], [7.674, 0.356, 2.674], [10.401, 2.506, 8.343], [9.454, 7.737, 10.193], [0.542, 6.309, 9.213], [5.626, 8.804, 0.444], [9.325, 5.124, 8.346], [1.147, 8.95, 7.402], [0.863, 3.69, 3.084], [5.498, 5.301, 0.919], [9.158, 8.019, 3.516], [3.082, 9.778, 1.586], [7.198, 3.088, 1.62], [3.608, 0.884, 9.225], [3.653, 8.633, 4.398], [6.421, 1.012, 8.822], [2.466, 4.333, 0.718], [1.588, 0.939, 6.986], [10.667, 4.294, 5.693], [3.003, 3.712, 5.483], [3.976, 6.147, 9.161], [0.843, 10.892, 9.859], [2.084, 1.481, 0.971], [5.23, 3.926, 7.232], [8.543, 0.981, 10.642], [9.575, 2.056, 3.987], [6.472, 9.246, 8.898], [6.9, 2.379, 4.397], [6.877, 10.24, 5.768], [9.575, 10.168, 8.203], [4.23, 6.778, 6.509], [7.722, 4.313, 6.285], [3.9, 9.494, 7.051], [2.942, 7.053, 0.975], [2.89, 6.02, 3.501], [4.488, 1.393, 6.005], [3.622, 9.072, 9.621], [10.613, 3.564, 0.068], [10.072, 10.627, 5.186], [8.069, 6.184, 0.695], [6.655, 6.637, 8.808], [1.687, 5.914, 6.657], [0.559, 8.893, 1.777], [4.827, 3.094, 9.987], [2.115, 0.847, 3.915], [2.15, 3.939, 8.811], [4.515, 2.642, 2.807], [5.606, 0.718, 0.841], [10.567, 0.631, 1.443], [8.235, 9.246, 1.092], [7.476, 3.82, 9.662], [5.457, 4.996, 3.78], [5.205, 0.039, 3.396], [8.219, 5.313, 3.292], [0.994, 7.621, 4.576]], "Zn": [[2.533, 1.791, 5.573], [1.227, 10.419, 0.757]]}}, "run_times": ["melt and quench on the learned potential PET-MAD-S 1.6 (with VASP's single points, to correct its pressure), 6 runs (99 to 101 atoms): 2,326 to 4,974 s each on 16 vCPUs (AMD EPYC, Intel Xeon).", "r²SCAN+rVV10 relaxation in VASP, 6 runs (99 to 101 atoms): 3,772 to 13,208 s each on 16 vCPUs (AMD EPYC).", "r²SCAN response to a field in VASP, 4 runs (99 to 101 atoms): 1,508 to 3,685 s each on 16 vCPUs (AMD EPYC, Intel Xeon).", "r²SCAN+rVV10 force constants in VASP, 4 runs (99 to 101 atoms): 1,393 to 2,377 s each on 16 vCPUs (AMD EPYC, Intel Xeon).", "r²SCAN+rVV10 elastic constants in VASP, 6 runs (99 to 101 atoms): 2,789 to 6,022 s each on 16 vCPUs (AMD EPYC, Intel Xeon).", "HSE06 levels in VASP, 4 runs (99 to 101 atoms): 262 to 497 s each on 16 vCPUs (AMD EPYC, Intel Xeon).", "r²SCAN optical spectrum in VASP, 4 runs (99 to 101 atoms): 1,320 to 2,041 s each on 16 vCPUs (AMD EPYC, Intel Xeon).", "r²SCAN response to a field in VASP (again, by damped steps, as the Born charges had missed their sum rule) (101 atoms): 3,428 s on 16 vCPUs (Intel Xeon)."]}